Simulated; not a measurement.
{"formula": "Ba5Ti2N6", "space_group": "P-1", "property": "relaxed structure and formation energy", "method": {"name": "r²SCAN", "program": "dft", "known_error": "On compounds other than oxides and halides in our tests, it missed measured formation enthalpies by 0.06 eV per atom and volumes by 1.6% on average. Its competing phases and elements may have used any of our builds. Put on one zero, their energies agreed within 0.13 meV per atom in nine of ten, but about one magnetic run in fifty ended in another state."}, "notes": ["The hull is built from a list of measured and predicted phases of these elements, in the same method. Most of those were relaxed by a learned potential and then loosely by DFT, which in a few left the potential's cell as it was.", "In our tests the cohesive energies of 22 transition metals missed by 0.4 eV per atom on average, and a compound carries its elements' errors in proportion.", "A label such as Ba1 counts that element's sites, in the structure's order.", "The formation energy is relative to bcc Ba, ω-Ti (lower in r²SCAN than its usual form) and N₂ molecules.", "Our list of phases has no other structure of this formula, so none was compared.", "The gap in r²SCAN is typically 20 to 30% too narrow, by our tests."], "values": {"formation_energy_eV_per_atom": -1.232, "energy_above_hull_meV_per_atom": 0, "cohesive_energy_eV_per_atom": 4.95, "band_gap_eV": 1.82, "gap_is_direct": false, "least_direct_gap_eV": 1.89, "density_g_per_cm3": 5.51, "volume_Å3_per_atom": 20.1, "magnetic_order": "none", "dimensions_of_bonding": 3, "is_polar": false, "nearest_neighbours_Å": {"Ti–N": 1.88, "Ba–N": 2.61}, "neighbours": {"Ba1 and Ba3": "5 N at 2.61 to 3.04 Å [more N from 3.67 Å]", "Ba2": "8 N at 2.78 to 3.62 Å and 3 Ti (1 at 3.24, 1 at 3.38 and 1 at 3.41 Å) [1 more N at 4.04 Å]", "Ba4": "6 N at 2.73 to 3.19 Å", "Ba5": "6 N at 2.73 to 3.38 Å and 2 Ti at 3.37 and 3.41 Å", "Ti1 and Ti2": "4 N at 1.88 to 2.00 Å [TiN₄ tetrahedron, angles 106 to 115°]", "N1, N2 and N3": "1 Ti at 1.88 to 1.92 Å and 5 Ba at 2.61 to 3.19 Å", "N4": "1 Ti at 1.90 Å and 5 Ba (4 at 2.75 to 2.93 and 1 at 3.38 Å)", "N5": "2 Ti at 1.97 and 1.98 Å (143° apart) and 5 Ba at 3.02 to 3.52 Å", "N6": "2 Ti at 1.96 and 2.00 Å (165° apart) and 4 Ba at 2.82 to 2.95 Å"}, "shortest_distances_of_other_pairs_Å": {"Ba–Ba": 3.49, "Ti–Ti": 3.74}, "lowest_mixture_of_other_formulas": [{"formula": "BaTiN2", "space_group": "P4/nmm", "share_of_atoms": 0.615, "formation_energy_eV_per_atom": -1.525, "structure_is_by_analogy": true}, {"formula": "Ba12N7", "space_group": "P2/m", "share_of_atoms": 0.344, "formation_energy_eV_per_atom": -0.624, "structure_is_from": "our own calculations"}, {"formula": "BaN2", "space_group": "C2/c", "share_of_atoms": 0.041, "formation_energy_eV_per_atom": -0.68, "structure_is_from": "the Materials Project"}], "energy_above_that_mixture_meV_per_atom": -51}, "structure": {"cell": {"a": 6.546, "b": 9.455, "c": 9.835, "alpha": 106.36, "beta": 101.71, "gamma": 108.93}, "sites": [["Ba", "2i", 0.0369, 0.224, 0.047], ["Ba", "2i", 0.1588, 0.3626, 0.446], ["Ba", "2i", 0.1934, 0.4834, 0.8593], ["Ba", "2i", 0.2071, 0.9464, 0.3973], ["Ba", "2i", 0.4248, 0.0906, 0.8753], ["Ti", "2i", 0.4452, 0.6529, 0.3081], ["Ti", "2i", 0.469, 0.7426, 0.7081], ["N", "2i", 0.2331, 0.7453, 0.795], ["N", "2i", 0.2432, 0.6623, 0.1491], ["N", "2i", 0.2548, 0.1986, 0.6659], ["N", "2i", 0.2632, 0.0665, 0.1767], ["N", "2i", 0.3746, 0.7175, 0.4964], ["N", "2i", 0.4557, 0.4369, 0.2734]], "relaxed_in": "r²SCAN", "before_relaxation": {"source": "a calculated one from the Materials Project", "space_group": "P-1", "cell": {"a": 6.599, "b": 9.499, "c": 9.891, "alpha": 106.35, "beta": 101.72, "gamma": 108.78}, "sites": [["Ba", "2i", 0.036, 0.2241, 0.0468], ["Ba", "2i", 0.1625, 0.3646, 0.4466], ["Ba", "2i", 0.1965, 0.4845, 0.8609], ["Ba", "2i", 0.2078, 0.9462, 0.3964], ["Ba", "2i", 0.4231, 0.0893, 0.8751], ["Ti", "2i", 0.4466, 0.6533, 0.3081], ["Ti", "2i", 0.4704, 0.7426, 0.7091], ["N", "2i", 0.233, 0.7449, 0.7932], ["N", "2i", 0.2422, 0.6648, 0.1525], ["N", "2i", 0.2543, 0.2012, 0.6683], ["N", "2i", 0.2652, 0.0668, 0.1744], ["N", "2i", 0.3842, 0.7191, 0.4984], ["N", "2i", 0.4546, 0.4367, 0.272]]}}, "notes_on_the_results": {"notes": ["DFT reaches this structure both by itself and after a learned potential has taken the relaxation's first steps. No distortion of lower symmetry was looked for, except any that an order of spins or orbitals brings, so the crystal may be unstable against one.", "Through its 5 to 8 N, each Ba shares faces with 0 to 3 Ba and 0 to 2 Ti, edges with 3 to 6 Ba and 1 to 3 Ti, and corners with 7 to 15 Ba and 0 to 4 Ti. Through its 4 N, Ti1 shares a face with 1 Ba, edges with 5 Ba, and corners with 6 Ba and 2 Ti (Ti–N–Ti 143 to 165°). Through its 4 N, Ti2 shares a face with 1 Ba, edges with 7 Ba, and corners with 3 Ba and 2 Ti (Ti–N–Ti 143 to 165°).", "The relaxed crystal is itself among the listed phases, one from the Materials Project, and the Materials Project or the COD lists a sample in its space group.", "No moments survive from a start with parallel spins.", "The band gap is indirect, from a point near k = (0.21, 0.03, −0.11) to the zone-boundary point k = (0.5, 0, 0). The least direct gap lies at the zone-boundary point k = (0.5, 0, 0). Here k is in the reciprocal axes of the conventional cell."]}, "run_times": {"relaxation_and_ground_state": ["The learned potential PET-MAD, first guess at the structure, which DFT may not use (26 atoms): 10 s on 4 vCPUs (Intel Xeon).", "r²SCAN single point, 3 runs (26 atoms): from 17 s to 22 s (both of those: 24 k-points, spin-polarised) on 16 vCPUs, summing to 56 s.", "r²SCAN relaxation, 2 runs (26 atoms): 14 s (24 k-points, 7 steps) and 15 s (12 k-points, 6 steps) on 16 vCPUs (AMD EPYC).", "r²SCAN single point with band energies, 3 runs (26 atoms, 24 k-points): from 14 s (bands at 45 k-points) to 21 s (bands at 68 k-points) on 16 vCPUs (AMD EPYC), summing to 52 s.", "Together these used 37 vCPU-minutes."]}}